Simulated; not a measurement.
{"formula": "BaPdPtSb2", "space_group": "I4/mmm", "property": "electron–phonon coupling and superconductivity", "method": {"name": "Harmonic phonons and their coupling to the electrons by linear response in r²SCAN, without spin–orbit coupling, and then the isotropic Eliashberg equations, with an assumed μ* of 0.13, the conventional value (arXiv:cond-mat/9604124), which we take at the phonons' root mean square energy", "program": "dft", "known_error": "In our tests on 39 superconductors it gave 0.3 to 5.5 times the measured transition temperature, and typically 1.3 times, on 20 its λ was typically 1.5 times the value inferred from experiment, and a few metals that hardly superconduct, or don't, got transitions of up to 12 K."}, "notes": ["The mesh of phonons stands for a supercell 14 Å wide. The electrons' smearing of 0.4 eV, with which the phonons were calculated, can hide a weak charge-density wave. For the sums over the Fermi surface, the phonons and their coupling were interpolated onto a much denser mesh.", "Spin–orbit coupling is left out, which may matter with Pt.", "Our own script gets the gap at 0 K, which is Δ and not 2Δ, from the isotropic transition by Mitrović's fit, the coherence length from that gap, and the penetration depth from λ and the plasma energy, as means over directions for a crystal without defects."], "caution": "Some of these results are doubtful; see the notes after them.", "structure": {"cell": {"a": 4.718, "c": 21.84}, "sites": [["Ba", "4e", 0, 0, 0.1216], ["Pd", "4c", 0, 0.5, 0], ["Pt", "4e", 0, 0, 0.3081], ["Sb", "4d", 0, 0.5, 0.25], ["Sb", "4e", 0, 0, 0.4314]], "relaxed_in": "r²SCAN+rVV10", "starting_structure": "a calculated one, made by putting other elements into a structure from the Materials Project or the Crystallography Open Database and relaxing it with the learned potential PET-OMat"}, "values": {"electron_phonon_coupling_lambda": 0.44, "lambda_by_the_element_that_moves": {"Ba": 0.08, "Pd": 0.1, "Pt": 0.1, "Sb": 0.15}, "three_lowest_branches_share_of_lambda_percent": 23, "most_strongly_coupled_share_of_the_zone_that_gives_half_of_lambda_percent": 42, "superconducting_temperature_K": 0.35, "superconducting_temperature_at_other_mu_star_K": {"0.10": 0.71, "0.16": 0.14}, "superconducting_temperature_anisotropic_K": 0.4, "superconducting_temperature_by_mcmillans_formula_K": 0.41, "superconducting_temperature_by_allen_and_dynes_formula_K": 0.41, "superconducting_gap_meV": 0.053, "london_penetration_depth_nm": 63, "coherence_length_nm": 1700, "sommerfeld_coefficient_with_phonon_enhancement_mJ_per_K2_per_mol_of_formula_units": 6.0, "states_of_both_spins_at_fermi_level_per_eV_per_atom": 0.36, "plasma_energy_eV": 3.7, "root_mean_square_fermi_speed_1e6_m_per_s": 0.61, "coupling_weighted_logarithmic_mean_phonon_energy_meV": 9.9, "coupling_weighted_root_mean_square_phonon_energy_meV": 12, "lambda_times_mean_square_phonon_energy_meV2": 65, "phonon_energy_below_which_half_of_lambda_lies_meV": 9.6, "highest_phonon_energy_meV": 24}, "ground_state": {"method": "r²SCAN+rVV10", "program": "dft", "energy_above_hull_meV_per_atom": 11, "magnetic_order": "none"}, "notes_on_the_results": {"notes": ["The values aren't for the structure given, but for the one to which it relaxes again in r²SCAN without dispersion forces, where its volume is 1.6% larger.", "The anisotropic transition temperature is from equations that let the gap vary over the Fermi surface, and follow the density of states away from the Fermi level. At a quarter of that temperature, the middle 90% of the states at the Fermi level have gaps of 0.035 to 0.069 meV, a spread of 58% of their mean. With a transition under 1 K, that spread is unsure, and isn't among the values.", "With an eighth of the points on the mesh for the Fermi surface, λ comes out within 1%, and the transition within 0.1 K. The full mesh's density of states is within 3% of the converged one. The phonons' own mesh wasn't refined. The phonons were calculated directly at none of the wavevectors that would double the primitive cell, so an instability there could be missed."]}, "run_times": {"this_property": ["r²SCAN single point, 2 runs (10 atoms): 8 s (75 k-points) and 24 s (512 k-points) on 4 vCPUs (Intel Xeon).", "r²SCAN relaxation (10 atoms, 243 k-points, 5 steps): 12 s on 16 vCPUs (Intel Xeon).", "r²SCAN DFPT electron–phonon coupling with its ground state, Boltzmann resistivity and Eliashberg equations (10 atoms, 72 k-points, 9-point q-mesh, 1,944-point fine k- and q-mesh): 15 min on 60 vCPUs (Intel Xeon).", "Together these used 15 vCPU-hours."]}}